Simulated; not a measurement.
{"formula": "Cu3Ti2Nb2O12", "space_group": "C2/m", "property": "band gap", "method": {"name": "HSE06, without phonons or spin–orbit coupling", "program": "dft", "known_error": "In our tests on nine magnetic oxides of copper, HSE06's gap was always wider than the measured one, by 1.4 eV on average."}, "notes": ["Whether the gap is direct is judged in the zone of the magnetic cell, which is twice as large as the crystal's primitive cell and folds its bands.", "Excitations within a partly filled d shell can absorb light far below this gap.", "The remaining notes are on the crystal's structure and ground state.", "r²SCAN can choose the wrong magnetic order, or give one to a crystal that really has none."], "values": {"band_gap_eV": 3.01, "gap_type": "indirect", "least_direct_gap_eV": 3.16, "sizes_of_the_largest_moments_within_atomic_spheres_μB": {"Cu": 0.74}}, "structure": {"cell": {"a": 10.455, "b": 7.441, "c": 7.432, "beta": 134.66}, "sites": [["Cu", "2a", 0, 0, 0], ["Cu", "2b", 0, 0.5, 0], ["Cu", "2c", 0, 0, 0.5], ["Ti", "4e", 0.25, 0.25, 0], ["Nb", "4f", 0.25, 0.25, 0.5], ["O", "4i", 0.3158, 0, 0.0038], ["O", "4i", 0.3207, 0, 0.6322], ["O", "8j", 0.0005, 0.1882, 0.6823], ["O", "8j", 0.1883, 0.1819, 0.1878]], "relaxed_in": "r²SCAN", "starting_structure": "a calculated one from the Materials Project"}, "ground_state": {"method": "r²SCAN", "program": "dft", "energy_above_hull_meV_per_atom": 31, "band_gap_eV": 1.09, "magnetic_order": "antiferromagnetic"}, "run_times": {"this_property": ["HSE06 single point with band energies (38 atoms, 3×3×3 k-mesh, bands at 7 k-points, spin-polarised): 84 s on 32 vCPUs (AMD EPYC)."]}}